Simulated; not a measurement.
{"formula": "LiTl2YCl6", "space_group": "P2_1/c", "property": "orbital make-up of the electronic states", "method": {"name": "r²SCAN+rVV10, with Löwdin's projections of the states", "program": "our DFT code", "known_error": "In our tests on 61 crystals, our DFT code and VASP agreed within 0.05 eV on a centre and 1 point on a share nine times in ten, but another choice of orbitals often changes a share by 10 to 60% of itself, and typically moves a centre by 0.1 eV, or by 0.3 for an early metal's d and 0.7 for a metal's p."}, "notes": ["Our DFT code projects the states on free atoms' orbitals, made orthogonal by Löwdin's method, and our own script averages over energy, so counts and shares are approximate.", "A shell's centre is the mean energy of the middle 80% of its filled states, over all its element's atoms, and its marks are the means around their 10% and 90% points. Its count includes its share of the bonds, so a formally empty shell has one too.", "Energies are from the valence-band top, and states are counted down to −17 eV. A shell may have gaps between its marks, so its centre is a mean and needn't be a level. Weight in a distant band can pull a mark far out, and the centre too.", "The shares of the highest filled and the lowest empty state are means over any states that are degenerate with them. Those within 0.3 eV can differ, since a flatter band nearby can outweigh that state.", "The rest of the states lies in shells that aren't named, such as most elements' outer s, or in no orbital, as between the atoms. Most metals' empty p shells aren't projected on, so their neighbours' counts and shares take in part of that weight.", "The d shell of Y is wide enough to take in part of the neighbours' states, so its weight in the filled states can be too high.", "These states are calculated without spin–orbit coupling, which would split Tl 6p.", "The remaining notes are on the crystal's structure and ground state.", "The gap of a halide in r²SCAN+rVV10 is typically 25 to 35% too narrow, by our tests.", "With spin–orbit coupling a gap in r²SCAN+rVV10 is usually too narrow, so it needn't be nearer the real one than the gap without."], "values": {"filled_shells": {"Tl 6s": {"electrons_per_atom": 2.0, "centre_eV": -2.7, "lower_mark_eV": -4.1, "upper_mark_eV": -0.3}, "Tl 6p": {"electrons_per_atom": 0.7, "centre_eV": null, "lower_mark_eV": null, "upper_mark_eV": -1.2}, "Y 4d": {"electrons_per_atom": 1.6, "centre_eV": null, "lower_mark_eV": null, "upper_mark_eV": -1.3}, "Cl 3p": {"electrons_per_atom": 5.5, "centre_eV": -1.69, "lower_mark_eV": -3.1, "upper_mark_eV": -0.7}}, "shares_within_0.3_eV_of_the_valence_band_top_percent": {"Cl 3p": 70, "Tl 6s": 28, "Y 4d": 1, "the rest": 1}, "shares_within_0.3_eV_of_the_conduction_band_bottom_percent": {"Tl 6p": 50, "Y 4d": 35, "Cl 3p": 6, "the rest": 8}, "shares_of_the_highest_filled_state_percent": {"Cl 3p": 72, "Tl 6s": 27, "the rest": 1}, "shares_of_the_lowest_empty_state_percent": {"Tl 6p": 51, "Y 4d": 38, "Cl 3p": 3, "the rest": 8}}, "structure": {"cell": {"a": 7.115, "b": 7.208, "c": 12.407, "beta": 124.75}, "sites": [["Li", "2a", 0, 0, 0], ["Tl", "4e", 0.2385, 0.0454, 0.7485], ["Y", "2d", 0.5, 0, 0.5], ["Cl", "4e", 0.1733, 0.2125, 0.4691], ["Cl", "4e", 0.2583, 0.7053, 0.47], ["Cl", "4e", 0.3071, 0.0055, 0.2462]], "relaxed_in": "r²SCAN+rVV10", "starting_structure": "a calculated one from the Alexandria database"}, "ground_state": {"method": "r²SCAN+rVV10", "program": "our DFT code", "energy_above_hull_meV_per_atom": 15, "magnetic_order": "none"}, "notes_on_the_results": {"notes": ["Part of Tl 6p lies far down, among the s bands, which pull its lower mark down to −13.9 eV, and can pull its centre too, which comes out at −4.32 eV, so neither is given as a value.", "Part of Y 4d lies far down, among the s bands, which pull its lower mark down to −13.9 eV, and can pull its centre too, which comes out at −3.91 eV, so neither is given as a value."]}, "run_times": {"this_property": ["Our DFT code, r²SCAN+rVV10 single point with density of states (20 atoms, 48 k-points, 384-point k-mesh for the density of states): 62 s on 16 vCPUs (Intel Xeon)."]}}